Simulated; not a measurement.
{"material": "amorphous Zr₀.₇Mg₀.₃O₁.₇ on 4H-SiC", "family": "amorphous insulators on GaN and silicon carbide", "design": {"channel": "4H-SiC", "host": "Zr", "guest": "Mg", "share": 0.3, "nitrogen": 0}, "what": "band alignment of amorphous Zr₀.₇Mg₀.₃O₁.₇ on 4H-SiC(0001)", "method": "The line-up is the mean of 10 stacks in r²SCAN, and the insulator's edges are the median of 6 vibrating cells in dielectric-dependent PBE0. All were quenched with the learned potential PET-MAD. The channel's edges are HSE06's, with spin–orbit coupling. The code is our DFT code, but for the channel's lattice and spin–orbit shift and the permittivity, which are VASP's. The interfaces are abrupt, with no interlayer. A stack has a gap if r²SCAN gives it over 0.3 eV at its one k-point. The others are averaged in, and the barriers are unsound if they are the majority. The optical permittivity is from r²SCAN in VASP.", "check_against_measurements": {"summary": "Barriers for holes were compared with 18 photoemission values from three groups, mostly of simple oxides on GaN. A change of insulator within one group's values was 0.63 eV off, against 1.03 eV for predicting no change, but among the metal oxides alone it was hardly better than predicting no change. Barriers for electrons failed the same check (1.6 eV off, no better than no change), and oxynitrides, the interface's own dipole and the other properties are unchecked.", "properties": {"barrier for holes": {"bar": "missed, with an error in a change of 0.63 eV, where 0.5 was allowed and predicting no change gives 1.03", "least_change_taken_as_resolved": "0.65 eV"}}, "failed": {"barrier for electrons": "an error in a change of 1.63 eV, against a bar of 0.50 and 1.60 for predicting no change"}}, "known_limit": "Against 12 measured cases on GaN and SiC, ten of this method's conduction edges were within about 0.8 eV, as often high as low. MgO's was about 3 eV too low, and that of an oxide of Al and Ti 1.5 eV too high. So a change in the barrier for electrons between insulators was no better than predicting none.", "caveats": ["By our own rule, a cell is partly crystallised if its cations' strongest Bragg peak is over half a perfect crystal's. Glassy ones have 0.15 to 0.4 of it, and some lie between.", "The hybrid's gaps of these glasses can miss those of real films by about 2 eV either way. Silica's is 9.9 eV against a measured 8.9 (Afanas'ev and Stesmans, 2000), and MgO's barriers on GaN are 2.3 eV for holes and 0.1 for electrons, against a measured 1.2 and 2.8 (Supardan and colleagues, 2019)."], "percent_of_stacks_with_a_gap": 100.0, "channel_gap_ev": 3.137, "values": {"electron_barrier_ev": 0.309, "hole_barrier_ev": 2.272, "insulator_gap_ev": 5.718, "density_g_cm3": 4.769, "optical_permittivity": 4.091}, "standard_errors_of_sampling": {"electron_barrier_ev": 0.094, "hole_barrier_ev": 0.079, "insulator_gap_ev": 0.06, "density_g_cm3": 0.06, "optical_permittivity": 0.055}, "partly_crystallised_but_counted_with_the_rest": {"stacks": "1 of 10", "cells_of_the_glass": "0 of 6"}, "definitions": "The barrier for holes is the channel's valence edge less the insulator's, and that for electrons is the insulator's conduction edge less the channel's. By our own rule, the glass's valence edge passes over one filled level for every 20 anions, which in oxides usually puts it 0.2 to 0.7 eV under the highest, and with nitrogen can put it further. Its conduction edge passes over up to as many empty levels that are spread over fewer than ten atoms.", "run_times": ["r²SCAN and HSE06 on the channel's crystal in our DFT code (8 atoms): 8 s on 16 vCPUs (Intel Xeon).", "melt, quench and vibrations of the glass with PET-MAD, 6 runs (108 atoms): 1,157 to 1,258 s each on 4 vCPUs (Intel Xeon).", "r²SCAN relaxation of the glass in our DFT code, 6 runs (108 atoms): 94 to 515 s each on 16 vCPUs (AMD EPYC, Intel Xeon).", "levels of the glass in our DFT code, once with HSE06 and twice with dielectric-dependent PBE0, 6 runs (108 atoms): 250 to 481 s each on 16 vCPUs (AMD EPYC).", "melt and quench of the insulator on the channel with PET-MAD, 10 runs (280 atoms): 632 to 1,877 s each on 16 vCPUs (AMD EPYC, Intel Xeon).", "r²SCAN relaxation of the stack in our DFT code, 10 runs (376 atoms): 176 to 537 s each on 16 vCPUs (AMD EPYC, Intel Xeon)."]}